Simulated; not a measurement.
{"formula": "V8W3Al", "space_group": "R3m", "property": "optical response and colour of a metal", "method": {"name": "r²SCAN", "program": "dft", "known_error": "In our tests on 21 metals, its reflectance near 633 nm missed the measured one by 4 percentage points in the median, but by 19 to 28 in copper, TiN and AuAl₂, and in an earlier test by 38 in VN."}, "notes": ["The spectrum is that of independent particles, without local fields or spin–orbit coupling. The free electrons' damping isn't calculated, but taken as 0.1 eV. The transitions between bands are smeared by 0.1 eV, and their lifetimes, which would smooth peaks and dips, are left out.", "A reflectance is a flat surface's at normal incidence, and the colour is that of its mirror reflection in daylight. They and ε are means over polarisations. The film is free-standing and has that mean ε, and the sunlight is AM1.5G. The sphere is far smaller than the wavelength, and a value for a range is a mean over photon energy.", "The lowest plasmon is taken as the first energy at which ε₁ rises through zero with an ε₂ under 2, or under 5 if that zero is sharp. The strongest peak of energy loss can lie far higher. Over 8 eV ε₁ often grazes zero, so the plasmon can be many eV wide, and another zero could have counted. Its energy hasn't been tested against measurement."], "values": {"unscreened_plasma_energy_of_free_electrons_eV": 2.98, "least_unscreened_plasma_energy_over_polarisations_eV": 2.83, "polarisation_of_plasmon_and_onset": "none, as they are those of the mean ε", "lowest_plasmon_eV": 21.07, "interband_onset_eV": null, "reflectance_percent": {"450 nm": 56, "550 nm": 60, "633 nm": 60, "650 nm": 60}, "permittivity_at_633_nm": {"ε1": 5.0, "ε2": 34}, "interband_ε2": {"0.5 eV": 70, "0.75 eV": 66, "1 eV": 48, "1.25 eV": 39, "1.5 eV": 36, "2 eV": 33, "3 eV": 23, "5 eV": 16}, "colour_CIELAB": {"L*": 82, "a*": -2, "b*": 3, "C*": 3}, "sunlight_absorbed_by_an_opaque_piece_percent": 39, "daylight_through_a_10_nm_film_percent": 13, "width_of_hyperbolic_range_eV": 0.0, "absorption_of_a_small_sphere_in_water_um2_per_um3": {"400 to 700 nm": 9.5, "700 to 1350 nm": 3.5}, "mean_interband_ε2_from_800_to_2500_nm": 51}, "structure": {"cell": {"a": 4.897, "c": 24.251}, "sites": [["V", "3a", 0, 0, 0], ["V", "3a", 0, 0, 0.4979], ["V", "9b", 0.1664, 0.8336, 0.0821], ["V", "9b", 0.1667, 0.8333, 0.5813], ["W", "3a", 0, 0, 0.1857], ["W", "3a", 0, 0, 0.687], ["W", "3a", 0, 0, 0.8114], ["Al", "3a", 0, 0, 0.3113]], "relaxed_in": "r²SCAN", "starting_structure": "a calculated one from the Alexandria database"}, "ground_state": {"method": "r²SCAN", "program": "dft", "energy_above_hull_meV_per_atom": 99, "magnetic_order": "none"}, "notes_on_the_results": {"notes": ["The free electrons' plasma energy is 2.98 eV (3.1 across c and 2.8 along c). The mean ε₁ first rises through zero at 0.53 eV, but with an ε₂ of 74 that is too damped to count as a plasmon. The lowest zero that is sharp, or has little loss, is the plasmon at 21.07 eV.", "The mean ε₂ of the transitions between bands is already over 1 at 0.3 eV, the lowest energy that is looked at, so no onset is given. A clear window, in which it stays under 1 just above the plasmon, is looked for only where the plasmon lies under 5 eV.", "The absorption of a small sphere of it in water has no strong, clear peak between 0.5 and 5 eV, but rises to 32 μm² per μm³ by 5 eV. The sphere's plasmon needs ε₁ near −3.5 and a small ε₂.", "From 2.31 eV to 2.50 eV, ε₁ is negative for one polarisation and positive for another, and that is the widest of several such stretches. But to count as hyperbolic it has to be larger in size than ε₂ in both, and no such range is 0.05 eV wide. Within that stretch it comes nearest at 2.40 eV, where ε is −1.6 + 31i across c and 1.1 + 28i along c."]}, "run_times": {"this_property": ["r²SCAN single point with independent-particle optics (12 atoms, 392 k-points, 184 bands, k·p interpolation between the k-points): 2.4 min on 4 vCPUs (AMD EPYC)."]}}